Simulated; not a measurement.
{"formula": "ThMoB4", "space_group": "Cmmm", "property": "vacancy", "of": {"defect": "B vacancy", "site": ["B", "4h", 0.1299, 0, 0.5], "charge": 0}, "method": {"name": "r²SCAN supercell, relaxed in a fixed cell", "program": "dft", "known_error": "In 25 pure metals the vacancy's energy was 0.3 eV from the measured one on average and up to 1.1 eV off; no alloy or metallic compound was checked, and of magnetic compounds only two oxides, whose O vacancies were 0.3 and 0.9 eV too high."}, "notes": ["It is in a ferromagnetic supercell of 72 atoms that repeats every 9.6 Å.", "In the compound the chemical potential of B is at most its element's, and wherever it is lower, the vacancy costs less by as much.", "An element's sites are numbered in the order in which the structure lists them.", "The values leave out spin–orbit coupling."], "caution": "The crystal's structure or ground state is in some doubt; see the notes after the results.", "structure": {"cell": {"a": 7.496, "b": 9.621, "c": 3.79}, "sites": [["Th", "4i", 0, 0.1981, 0], ["Mo", "4g", 0.3291, 0, 0], ["B", "4h", 0.1299, 0, 0.5], ["B", "4j", 0, 0.4103, 0.5], ["B", "8q", 0.2206, 0.3442, 0.5]], "relaxed_in": "r²SCAN", "starting_structure": "a measured one from the Crystallography Open Database"}, "values": {"formation_energy_with_its_atom_put_in_its_element_eV": 2.6, "the_same_with_no_atom_moved_eV": 3.4, "element_as": "α-rhombohedral B (space group R-3m)", "change_of_net_moment_muB": -1.3}, "ground_state": {"method": "r²SCAN", "program": "dft", "energy_above_hull_meV_per_atom": 0, "magnetic_order": "ferromagnetic", "kind_of_order_is_decided_in_this_method": false}, "notes_on_the_results": {"notes": ["Of the sites that DFT relaxed, the cheapest is B1.", "Relaxing moves the nearest atoms: 3 B by 0.20 Å outwards.", "A learned potential (PET-OMat) gave DFT its first guesses, and found no other low minimum by pushing the atoms around this vacancy. Also relaxed: B3, 0.35 eV higher (its largest move is B's 0.21 Å); B2, 0.51 eV higher (its largest move is B's 0.14 Å). That comparison is only on the relaxation's coarser k-points.", "The remaining notes are on the crystal's structure and ground state.", "The magnetic order is undecided, since the lowest states are too close to rank with confidence. DFT often gives a metal weak moments that the real one lacks, so this one's may not be real."]}, "run_times": {"this_property": ["The learned potential PET-OMat, relaxations of a supercell with a vacancy (71 atoms, 3 defect positions): 37 s on 16 vCPUs (AMD EPYC).", "r²SCAN relaxation in a fixed cell, 4 runs (3×3×3 k-mesh, spin-polarised): from 96 s (72 atoms, 5 steps) to 2.4 min (71 atoms, 5 steps) on 16 vCPUs (AMD EPYC), summing to 7.8 min.", "r²SCAN single point, 5 runs (spin-polarised): from 73 s (71 atoms, 3×3×3 k-mesh) to 5.5 min (71 atoms, 180 k-points) on 16 vCPUs (AMD EPYC), summing to 11 min.", "r²SCAN single point (12 atoms, 162 k-points, spin-polarised): 29 s on 4 vCPUs (AMD EPYC).", "Together these used 5.3 vCPU-hours.", "Its runs, timed or not, include those on the perfect crystal, but not any shared ones behind its element's energy."]}}